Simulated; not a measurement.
{"formula": "MgBe2Se3", "space_group": "Cc", "property": "vacancy", "of": {"defect": "Mg vacancy", "charge": 0}, "method": {"name": "r²SCAN supercell, relaxed in a fixed cell", "program": "dft", "known_error": "In 25 pure metals the vacancy's energy was 0.3 eV from the measured one on average and up to 1.1 eV off, and five vacancies other than O's in compounds with a gap were 0.2 to 1.1 eV too low; no alloy or metallic compound was checked, and of magnetic compounds only two oxides, whose O vacancies were 0.3 and 0.9 eV too high."}, "notes": ["Only the neutral defect was calculated, though in a crystal with a gap a charged one may cost less.", "The remaining notes are on the crystal's structure and ground state.", "The gap in r²SCAN is typically 20 to 30% too narrow, by our tests."], "values": {"formation_energy_with_its_atom_put_in_its_element_eV": null, "element_as": null, "change_of_net_moment_muB": null}, "structure": {"cell": {"a": 6.624, "b": 11.589, "c": 6.565, "beta": 108.44}, "sites": [["Mg", "4a", 0, 0.0877, 0], ["Be", "4a", 0.0024, 0.4167, 0.9946], ["Be", "4a", 0.4961, 0.2431, 0.9937], ["Se", "4a", 0.3549, 0.3986, 0.0964], ["Se", "4a", 0.3594, 0.2315, 0.6274], ["Se", "4a", 0.4054, 0.0803, 0.1305]], "relaxed_in": "r²SCAN", "starting_structure": "a calculated one from the Alexandria database"}, "ground_state": {"method": "r²SCAN", "program": "dft", "energy_above_hull_meV_per_atom": 51, "magnetic_order": "none"}, "notes_on_the_results": {"notes": ["Its energy isn't settled. Of the 31 atoms over 5.3 Å away, it moves 2 by more than the 0.5 Å that is allowed. The largest such move is Se's 0.93 Å, so the supercell may be too small for it, or the crystal unstable. In a supercell of 60 atoms that repeats every 10.7 Å, the calculation gave 4.73 eV for the vacancy, against hcp Mg (space group P6_3/mmc). A lone vacancy's energy in this crystal may be very different, so nothing here counts as a value. A learned potential (PET-OMat) gave DFT its first guess. Four further starting structures for DFT had a new bond between two of the vacancy's anions. Those gave no clearly lower form."]}, "run_times": {"this_property": ["The learned potential PET-OMat, relaxations of a supercell with a vacancy (59 atoms, 1 defect position): 21 s on 16 vCPUs (Intel Xeon).", "r²SCAN relaxation in a fixed cell, 8 runs (6 k-points): from 16 s (59 atoms, 7 steps) to 1.7 min (59 atoms, 12 steps) on 16 vCPUs, summing to 6.7 min.", "r²SCAN single point, 17 runs (59 atoms): from 16 s to 82 s (both of those: 6 k-points, spin-polarised) on 16 vCPUs, summing to 12 min.", "r²SCAN single point, 2 runs (12 atoms): 12 s (30 k-points) and 24 s (90 k-points) on 4 vCPUs (Intel Xeon).", "Together these used 5.2 vCPU-hours.", "Its runs, timed or not, include those on the perfect crystal, but not any shared ones behind its element's energy."]}}